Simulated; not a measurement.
{"formula": "PuC10O2N2H10Cl4", "space_group": "P-1", "property": "orbital make-up of the electronic states", "method": {"name": "r²SCAN+rVV10, with Löwdin's projections of the states", "program": "our DFT code", "known_error": "In our tests on 61 crystals, our DFT code and VASP agreed within 0.05 eV on a centre and 1 point on a share nine times in ten, but another choice of orbitals often changes a share by 10 to 60% of itself, and typically moves a centre by 0.1 eV, or by 0.3 for an early metal's d and 0.7 for a metal's p."}, "notes": ["Our DFT code projects the states on free atoms' orbitals, made orthogonal by Löwdin's method, and our own script averages over energy, so counts and shares are approximate.", "A shell's centre is the mean energy of the middle 80% of its filled states, over all its element's atoms, and its marks are the means around their 10% and 90% points. Its count includes its share of the bonds, so a formally empty shell has one too.", "Energies are from the valence-band top, and states are counted down to −12 eV. A shell may have gaps between its marks, so its centre is a mean and needn't be a level. Weight in a distant band can pull a mark far out, and the centre too.", "In reality the 5f states of Pu are much changed by spin–orbit coupling and by correlation, which are left out, so their figures are only a rough guide.", "The shares of the highest filled and the lowest empty state are means over any states that are degenerate with them. Those within 0.3 eV can differ, since a flatter band nearby can outweigh that state.", "The rest of the states lies in shells that aren't named, such as most elements' outer s, or in no orbital, as between the atoms. Most metals' empty p shells aren't projected on, so their neighbours' counts and shares take in part of that weight.", "The d shell of Pu is wide enough to take in part of the neighbours' states, so its weight in the filled states can be too high.", "The remaining notes are on the crystal's structure and ground state.", "A partly filled 5f shell has several states in r²SCAN, and a calculation can end in one that is up to 0.1 eV per atom above the lowest, with another gap and another ranking of the magnetic orders.", "r²SCAN puts the filled 5f levels of plutonium too high and the empty ones too low, so the real gap may be much wider than r²SCAN's.", "With spin–orbit coupling a gap in r²SCAN+rVV10 is usually too narrow, so it needn't be nearer the real one than the gap without.", "r²SCAN+rVV10 can choose the wrong magnetic order, or give one to a crystal that really has none."], "caution": "Some of these results are doubtful; see the notes after them.", "values": {"filled_shells": {"N 2p": {"electrons_per_atom": 3.4, "centre_eV": -7.01, "lower_mark_eV": -11.1, "upper_mark_eV": -2.9}, "H 1s": {"electrons_per_atom": 0.6, "centre_eV": -6.4, "lower_mark_eV": -10.2, "upper_mark_eV": -3.8}, "Pu 6d": {"electrons_per_atom": 1.6, "centre_eV": -3.08, "lower_mark_eV": -4.0, "upper_mark_eV": -1.7}, "Pu 5f": {"electrons_per_atom": 4.9, "centre_eV": -1.7, "lower_mark_eV": -3.2, "upper_mark_eV": -0.2}, "C 2p": {"electrons_per_atom": 2.7, "centre_eV": -5.18, "lower_mark_eV": -9.7, "upper_mark_eV": -1.6}, "O 2p": {"electrons_per_atom": 4.1, "centre_eV": -3.32, "lower_mark_eV": -3.9, "upper_mark_eV": -1.9}, "Cl 3p": {"electrons_per_atom": 5.5, "centre_eV": -1.21, "lower_mark_eV": -2.2, "upper_mark_eV": -0.6}}, "shares_within_0.3_eV_of_the_valence_band_top_percent": {"Pu 5f": 54, "Cl 3p": 42, "C 2p": 1, "the rest": 2}, "shares_within_0.3_eV_of_the_conduction_band_bottom_percent": {"Pu 5f": 88, "Cl 3p": 9, "the rest": 1}, "shares_of_the_highest_filled_state_percent": {"Pu 5f": 49, "Cl 3p": 48, "C 2p": 1, "O 2p": 1, "the rest": 2}, "shares_of_the_lowest_empty_state_percent": {"Pu 5f": 87, "Cl 3p": 11, "the rest": 2}, "other_spins_edge_below_the_valence_band_top_eV": 0.4, "other_spins_edge_above_the_conduction_band_bottom_eV": 0.28, "top_and_bottom_have_opposite_spins": false}, "structure": {"cell": {"a": 5.352, "b": 8.594, "c": 8.769, "alpha": 71.17, "beta": 71.49, "gamma": 86.93}, "sites": [["N", "2i", 0.3716, 0.2855, 0.2548], ["H", "2i", 0.1349, 0.4707, 0.1729], ["H", "2i", 0.2118, 0.6314, 0.3435], ["H", "2i", 0.2938, 0.7549, 0.4769], ["H", "2i", 0.336, 0.2251, 0.1798], ["H", "2i", 0.3882, 0.895, 0.659], ["Pu", "1a", 0, 0, 0], ["C", "2i", 0.2565, 0.428, 0.2547], ["C", "2i", 0.3023, 0.5145, 0.3515], ["C", "2i", 0.4199, 0.6972, 0.5521], ["C", "2i", 0.4696, 0.4537, 0.4498], ["C", "2i", 0.4716, 0.7793, 0.651], ["O", "2i", 0.3227, 0.9452, 0.9244], ["Cl", "2i", 0.0228, 0.9299, 0.3146], ["Cl", "2i", 0.1538, 0.3075, 0.9467]], "relaxed_in": "r²SCAN+rVV10", "starting_structure": "a measured one from the Crystallography Open Database"}, "ground_state": {"method": "r²SCAN+rVV10", "program": "our DFT code", "energy_above_hull_meV_per_atom": 239, "magnetic_order": "ferromagnetic", "kind_of_order_is_decided_in_this_method": false}, "notes_on_the_results": {"notes": ["What a shell has below the lowest energy that is counted, as in the 2s bands of N, O and F, is left out, so its count can be short. That limit may run through a band here, so the marks and centres of N 2p and H 1s may depend on it.", "The remaining notes are on the crystal's structure and ground state.", "The ground state's moments on plutonium are the spins alone, without the orbital moments that spin–orbit coupling brings. The real moments on plutonium, and their order, may be quite different, or they may vanish.", "The magnetic order is undecided, since the lowest states are too close to rank with confidence."]}, "run_times": {"this_property": ["Our DFT code, r²SCAN+rVV10 single point with density of states (29 atoms, 60 k-points, 539-point k-mesh for the density of states, spin-polarised): 2.3 min on 16 vCPUs (AMD EPYC)."]}}